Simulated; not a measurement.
{"formula": "LaS2", "space_group": "Pnma", "property": "point defect", "of": {"defect": "F on S's site", "site": ["S", "4c", 0.0995, 0.25, 0.6591]}, "method": {"name": "DD-RSH-CAM supercell at one k-point, with the atoms held where r²SCAN left them after a search in PBEsol, and corrected for its size", "program": "VASP 6.6.1, with our DFT code for the band gap and the permittivities, and pydefect 0.10.1 for the correction", "known_error": "Seventeen donors' levels were 0.19 eV from measured ones on average, but the six deeper than 0.1 eV were 0.4 off and the worst 1.7."}, "notes": ["Charges from +1 to −1 were calculated, in a supercell of 96 atoms whose images lie 11.7 Å apart. There, at one mean-value k-point, away from Γ, VASP relaxed twelve defect structures with PBEsol, and then, with r²SCAN, the best at each charge that the defect held. A relaxation stops, often at its first step in the second functional, once it is predicted to gain under 4 meV more in the first or 8 meV in the second, and that gain is counted. One that runs out of steps may have up to 50 meV left. The size correction (after Kumagai and Oba) uses a static permittivity of 16.3 to 19.6 by axis. Of three sites it is on the one that is lowest at a charge of +1, by 0.07 and 0.16 eV in PBEsol. Its other charges were started only there, and on another site its levels may differ.", "Only the nearest neighbours are listed, so longer bonds may be left out."], "caution": "Some of these results are doubtful; see the notes after them.", "structure": {"cell": {"a": 8.185, "b": 16.42, "c": 4.165}, "sites": [["La", "8d", 0.1301, 0.1116, 0.2161], ["S", "4c", 0.0995, 0.25, 0.6591], ["S", "4c", 0.3939, 0.25, 0.1432], ["S", "8d", 0.1255, 0.5672, 0.2378]], "relaxed_in": "r²SCAN", "starting_structure": "a calculated one from the Materials Project"}, "values": {"host_band_gap_eV": 1.42, "stable_charges": [1, -1], "transition_levels": [{"charges": "+1/-1", "above_valence_band_eV": 1.14, "below_conduction_band_eV": 0.28}]}, "ground_state": {"method": "r²SCAN", "program": "our DFT code", "energy_above_hull_meV_per_atom": 0, "magnetic_order": "none"}, "notes_on_the_results": {"notes": ["VASP then ran DD-RSH-CAM on three of the defect's structures and on the perfect cell, with the atoms held. Those are the states that were stable in r²SCAN or might become so, and the hybrid hasn't tested any other charge. The valence-band top is the perfect cell's highest level, moved by r²SCAN's step from its k-point to the true top, and the gap of 1.4 eV is DD-RSH-CAM's by our DFT code. DD-RSH-CAM's share of exact exchange falls from 100% at short range to 13% at long range, which is the inverse of the crystal's electronic permittivity, and is half way between at 0.4 Å.", "As the Fermi level rises through the gap, the defect's charge goes from +1 to −1. (+1/−1) lies 1.14 eV above the valence-band top and 0.28 eV below the conduction-band bottom. It takes more than one electron at once (negative U), and there the charge 0 lies 0.22 eV higher.", "Counting from the valence-band top, the study from r²SCAN's energies, in HSE06's gap of 1.3 eV, has (+1/−1) at 0.90 eV. That puts (+1/−1) 0.40 eV below HSE06's conduction-band bottom.", "At a charge of +1, it has 2 La at 2.41 Å and 2 S at 2.79 to 2.82 Å, where S had 1 S at 2.10 Å, and lies 0.7 Å off the site, and one S atom has moved 1.0 Å away from the defect's site. At a charge of −1, it has 2 La at 2.38 Å and 2 S at 2.49 to 2.79 Å, where S had 1 S at 2.10 Å, and lies 1.0 Å off the site.", "Much of the conduction-band bottom lies on La, whose 4f levels r²SCAN misplaces, so the defect's levels are less sure than usual.", "The remaining notes are on the crystal's structure and ground state.", "The crystal's relaxation began in space group Pna2_1 with 24 atoms in the primitive cell, and ended within 0.03 Å of the higher symmetry of space group Pnma.", "At its size, the gap in r²SCAN is typically 20 to 40% too narrow, by our tests, and can be under half the real one."]}, "run_times": {"this_property": ["Our DFT code, r²SCAN DFPT permittivity and Born charges with their ground state (24 atoms, 40 k-points, further k-points of its own for the field's response): 85 s on 16 vCPUs (AMD EPYC).", "Our DFT code, RPA@r²SCAN dielectric matrix at one q-point with its ground state (24 atoms, 2 k-points, 2,335 empty bands, 100 eV screening cutoff): 2.1 min on 16 vCPUs (AMD EPYC).", "Our DFT code, DD-RSH-CAM single point (24 atoms, 30 k-points): 2.5 min on 32 vCPUs (AMD EPYC).", "Our DFT code, DD-RSH-CAM's screened stand-in single point with band energies (24 atoms, 30 k-points, bands at 1 k-point): 2.9 min on 32 vCPUs (AMD EPYC).", "Our DFT code, r²SCAN single point (24 atoms, 16 k-points): 20 s on 4 vCPUs (AMD EPYC).", "Our DFT code, HSE06 single point with band energies (24 atoms, 30 k-points, bands at 1 k-point): 3.4 min on 32 vCPUs (AMD EPYC).", "Our DFT code, r²SCAN single point with band energies (24 atoms, 32 k-points, bands at 4 k-points): 36 s on 4 vCPUs (AMD EPYC).", "Our DFT code, r²SCAN DFPT Γ-point phonons, permittivity and Born charges with their ground state (24 atoms, 40 k-points, further k-points of its own for the field's response): 2.6 min on 16 vCPUs (AMD EPYC).", "pydefect, finite-size charge corrections, 13 runs: 2 to 3 s each on 4 vCPUs (AMD EPYC), summing to 34 s.", "Its runs, timed or not, include those on the perfect crystal, and the semilocal search for the defect's structures."]}}